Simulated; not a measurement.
{"reaction": "[Pt(NH₃)(H₂O)₃]²⁺ + NH₃ ⇌ [Pt(NH₃)₂(H₂O)₂]²⁺ + H₂O", "what": "Binding of NH₃, to give Pt(II) with 2 × ammonia, at a net charge of +2", "ligand": {"name": "ammonia", "as_a_neutral_molecule": "NH₃", "SMILES_without_its_movable_protons,_and_with_its_donors_numbered": "[NH3:1]"}, "about": "An equilibrium in water at 25 °C and infinite dilution, of the sort that decides what wet etches, cleans and polishes dissolve and keep in solution. A complex here has one central atom, and is given in its lowest form found, with whatever number of bound waters that has. Ions and ligands are crossed to fill series, so many of these species would really precipitate, polymerise or react further, or form too slowly to be seen, and none of that is considered.", "series": ["Binding of NH₃, to give M(II) with 2 × ammonia, at a net charge of +2", "Binding of L, with a charge of 0, to give Pt(II) with 2 × L, at a net charge of +2", "Binding of NH₃, to give Pt(II) with n × ammonia, at a net charge of +2"], "method": {"solvent": "There are two models of the water, both inside a continuum. The fuller one gives each solute 12 explicit outer waters, beyond any that are bound to its centre. The other has no outer waters. The continuum has no hydrogen bonds, and hydrates small or highly charged ions too weakly, so without outer waters a reaction that neutralises charge is often too favourable by many powers of ten.", "structures": "The learned potential OrbMol-v2, with a cheap continuum and corrections from DFT, searched the number of bound waters, the donors, the protons' places, the shape and the conformation. The lowest forms were then relaxed in B3LYP-D4 by PySCF, in C-PCM water with SMD's radii, with def2-SVP on H to F, def2-TZVP on heavier atoms (less the main groups' f functions), and diffuse functions on N, chalcogens and halogens. They were ranked by their free energy in ωB97M-V, the main method, less 8 kJ/mol for each bound water, which is our estimate of its gain from outer waters. The lowest was given outer waters, as were any close second and any likely form with one or two more bound waters, which may last only among outer ones. The lowest of those was then taken, by that method and the potential's vibrations, or by DFT's own where those were in doubt. It's used in every method. The model with no outer waters uses the form from which that cluster was begun, which needn't be its own lowest. Except under its clusters, a species is described below as it is with no outer waters.", "outer_waters": "The learned potential searched about 250 arrangements of the outer waters on that form, and B3LYP-D4 relaxed the whole of the likeliest cluster in which the solute keeps its protons and ligands. Its vibrations are from one-sided differences of DFT's forces, less the potential's estimate of their anharmonic error. A solute X has the chemical potential of X(H₂O)₁₂, less that of (H₂O)₁₂ at a twelfth of the liquid's concentration. One minimum so stands for the liquid's many arrangements. Bound waters may come off as it relaxes, which leaves more than 12 outer ones, and those further ones are subtracted at water's own chemical potential. The solute's conformation isn't searched again among the waters, so it may keep an inner hydrogen bond that they would really open. A free ligand, or an ion with only water's ligands, usually has the mean of two or three independent searches. Any CCSD(T) value with outer waters is ωB97M-V's, plus what CCSD(T) changes in the reaction without them, in which each proton is for this counted as H₃O⁺ less H₂O. There is none if a species has another form among the waters.", "free_energies": "All methods share the terms for nuclear motion: a rigid rotor with B3LYP-D4's unscaled harmonic vibrations, from differences of its forces, with Grimme's free-rotor entropy for modes under about 100 cm⁻¹. Small imaginary wavenumbers, which waters' nearly free turns often give, count as real. The terms include the spin's multiplicity and the symmetry number, which for a complex and its clusters is that of its donors on the nearest ideal polyhedron, halved if it's chiral and its ligand isn't. A linear complex has the whole molecule's, if that is larger. Other forms, conformers and orbital degeneracy aren't counted. Solutes are at 1 mol/L, and water is the pure liquid.", "energies": "Final energies are single points by PySCF, in the def2-TZVPD basis with density fitting, in SMD's continuum of water at 25 °C, with SMD18's radii for Br and I and at least 2 Å for each metal. Elements past Kr have def2's scalar-relativistic core potentials, and there is no other relativity, no spin–orbit coupling and no counterpoise correction. The second continuum is C-PCM, with 1.2 times the van der Waals radii (1.32 Å for H, and at least 2.4 Å for metals) and no surface tensions. The values in a vacuum are on the same structures. There most ions with two or more negative charges don't bind their last electrons, which only the basis holds in. CCSD(T) is a composite estimate of its basis limit in a vacuum, with ωB97M-V's solvation energy added: Hartree–Fock in quadruple zeta, MP2's correlation extrapolated from triple and quadruple zeta (both by PySCF), and Psi4's DLPNO-CCSD(T) less its local MP2 in triple zeta, with its normal cut-offs, but for a tight one on pairs and looser ones on triples. The bases are jun-cc-pV(n+d)Z for H, B to F and Al to Cl, cc-pwCVnZ for the d block, and aug-cc-pwCVnZ less its highest diffuse shell for the heavier p block, with core potentials from Cu on. The d block's outer cores and the heavier p block's d shells are correlated, and other cores are frozen. On 14 small reactions of ours, the local approximation was 0.014 eV (0.6% of their mean size) from canonical CCSD(T) on average, and at most 0.04 eV (3%), and bound every complex a little too weakly.", "water": "With outer waters, a water molecule's chemical potential is the step from (H₂O)₁₂ to (H₂O)₁₃, by the means of about 16 searches of each. Without them, it's that of one molecule in the continuum, at 55.34 mol/L.", "properties": "Charges, spins and Wiberg's bond orders are of ωB97M-V's orbitals in SMD, in intrinsic atomic orbitals that are built on the free atoms' Hartree–Fock orbitals. The frontier levels are that calculation's too, where the lowest empty one is often a diffuse state, and the dipole is about the centre of mass.", "tests": "Of 464 species that were searched again with twice the starts, 13 came out over 14 kJ/mol lower with outer waters, which is 2.5 powers of ten in a constant, and 13 as much higher. The largest fall was 25 kJ/mol. Of 925 searches of outer waters on ions that had several, 1 ended over 25 kJ/mol above their middle one, or the lower of two. Such a stray is left out, but wouldn't be noticed in a complex with a ligand, which nearly always has only one. In 189 reactions with no outer waters, ωB97M-V/def2-QZVPPD was 2.9 kJ/mol from the main method on average (4.2% of their free energies' mean size). In 189 reactions with no outer waters, ωB97M-V by Psi4 was 0.9 kJ/mol from the main method on average (1.3% of their free energies' mean size).", "runs": "The runs below include those on rival forms, whose warnings needn't apply to the forms that are used."}, "results": [{"model": "with 12 outer waters", "equation": "[Pt(NH₃)(H₂O)₃]²⁺ + NH₃ ⇌ [Pt(NH₃)₂(H₂O)₂]²⁺ + H₂O", "known_error": "Against 553 binding constants that were measured, or follow from measured constants, ωB97M-V's values with 12 outer waters were 2.5 powers of ten off on average (50% of their mean size), with a mean error of +1.8. The other methods' average misses were: PBE0-D3(BJ) 3.3, r²SCAN-D4 2.9, CCSD(T) 2.5 (on 131). Between like-charged cases that differ only in the ion or the ligand, the 2741 changes were off by 67% of their measured mean size, and 92% of the 1754 of a power of ten or more had the right sign. Within one oxidation state, the 2708 changes were off by 67% of their measured mean size, and 92% of the 1736 of a power of ten or more had the right sign. The check of ωB97M-V, whose marks were 2 powers of ten, 50% and 85%, was missed. For the 270 with a ligand that we class, like this one, as binding by one donor, the mean error was +0.3, with a standard deviation of 1.9. For the 78 with this case's charges, the mean error was +2.4, with a standard deviation of 1.8. For the 23 with this ligand, the mean error was +1.3, with a standard deviation of 1.1. Too few have this ion to give an error for those.", "scatter": "Independent searches of one solute's outer waters scatter by about 6 kJ/mol, which here is a standard deviation of about 1.5 in the value.", "log₁₀ K of binding": {"ωB97M-V": 12.2, "PBE0-D3(BJ)": 11.7, "r²SCAN-D4": 10.1, "CCSD(T)": 13.3}, "agreement": "The 4 methods agree in sign, and span 3.2, or 26% of ωB97M-V's value. They share the structures and the model of the water, whose errors aren't in that spread."}, {"model": "with no outer waters", "equation": "[Pt(NH₃)(H₂O)₃]²⁺ + NH₃ ⇌ [Pt(NH₃)₂(H₂O)₂]²⁺ + H₂O", "known_error": "Against 553 binding constants that were measured, or follow from measured constants, ωB97M-V's values with no outer waters were 9.3 powers of ten off on average (185% of their mean size), with a mean error of +9.3. The other methods' average misses were: PBE0-D3(BJ) 10.0, r²SCAN-D4 10.1, LC-ωPBE-D3(BJ) 10.4, CCSD(T) 9.1 (on 188). Between like-charged cases that differ only in the ion or the ligand, the 2741 changes were off by 121% of their measured mean size, and 93% of the 1754 of a power of ten or more had the right sign. Within one oxidation state, the 2708 changes were off by 120% of their measured mean size, and 93% of the 1736 of a power of ten or more had the right sign. The check of ωB97M-V, whose marks were 2 powers of ten, 50% and 85%, was missed. For the 270 with a ligand that we class, like this one, as binding by one donor, the mean error was +6.9, with a standard deviation of 5.1. For the 78 with this case's charges, the mean error was +4.3, with a standard deviation of 3.5. For the 23 with this ligand, the mean error was +3.0, with a standard deviation of 1.5. Too few have this ion to give an error for those.", "log₁₀ K of binding": {"ωB97M-V": 15.3, "PBE0-D3(BJ)": 16.8, "r²SCAN-D4": 16.2, "LC-ωPBE-D3(BJ)": 16.4, "CCSD(T)": 16.4}, "agreement": "The 5 methods agree in sign, and span 1.5, or 10% of ωB97M-V's value. They share the structures and the model of the water, whose errors aren't in that spread.", "in_another_continuum": {"ωB97M-V in C-PCM": 16.7}}], "free_energy's_parts_kJ_per_mol": {"ωB97M-V energy in a vacuum": -118.4, "ωB97M-V SMD solvation": 17.1, "B3LYP-D4 nuclear motion, with spin and symmetry": 13.7, "total with no outer waters": -87.6, "ωB97M-V change to the model with outer waters": 18.0, "total with 12 outer waters": -69.6}, "species": [{"species": "[Pt(NH₃)(H₂O)₃]²⁺", "spin": "singlet", "spins_tried": ["singlet"], "coordination_number": 4, "shape": "square planar", "opposite_each_other": ["H₂O and H₂O", "H₂O and NH₃"], "bonds_to_the_centre": [{"donor": "NH₃", "B3LYP-D4_lengths_Å": [2.023], "ωB97M-V_bond_orders": [0.53]}, {"donor": "H₂O", "B3LYP-D4_lengths_Å": [2.044, 2.045, 2.085], "ωB97M-V_bond_orders": [0.37, 0.37, 0.3]}], "ωB97M-V_charges_e": {"Pt": 0.92, "NH₃": 0.37, "H₂O, on average": 0.24}, "most_positive_proton": {"on": "O", "ωB97M-V_charge_e": 0.459, "B3LYP-D4_bond_length_Å": 0.976}, "ωB97M-V_levels_eV": {"highest filled": -10.149, "lowest empty": 0.309}, "ωB97M-V_dipole_D": 2.82, "ωB97M-V_SMD_solvation_energy_kJ_per_mol": -942.5, "CCSD_T1_diagnostic": 0.0138, "B3LYP-D4_zero_point_energy_kJ_per_mol": 307.4, "symmetry_number": 2, "searched": {"relaxations by the learned potential": 264, "constitutions ranked by DFT": 5, "forms that DFT began to relax": 5}, "its_clusters_with_outer_waters": [{"hydrogen_bonds_given_to_the_outer_waters": 8, "hydrogen_bonds_taken_from_them": 2, "ωB97M-V_charge_on_them_e": 0.58, "B3LYP-D4_bonds_to_the_centre_Å": {"NH₃": [2.034], "H₂O": [2.041, 2.045, 2.081]}, "ωB97M-V_chemical_potential_less_that_with_no_outer_waters_kJ_per_mol": -44.1}]}, {"species": "NH₃", "spin": "singlet", "most_positive_proton": {"on": "N", "ωB97M-V_charge_e": 0.304, "B3LYP-D4_bond_length_Å": 1.023}, "ωB97M-V_most_negative_donor's_charge_e": -0.91, "ωB97M-V_levels_eV": {"highest filled": -10.225, "lowest empty": 1.528}, "ωB97M-V_dipole_D": 2.06, "ωB97M-V_SMD_solvation_energy_kJ_per_mol": -13.8, "CCSD_T1_diagnostic": 0.0081, "B3LYP-D4_zero_point_energy_kJ_per_mol": 88.7, "symmetry_number": 3, "searched": {"relaxations by the learned potential": 88, "constitutions ranked by DFT": 1, "forms that DFT began to relax": 1}, "its_clusters_with_outer_waters": [{"hydrogen_bonds_given_to_the_outer_waters": 0, "hydrogen_bonds_taken_from_them": 1, "ωB97M-V_charge_on_them_e": -0.11, "ωB97M-V_chemical_potential_less_that_with_no_outer_waters_kJ_per_mol": 13.4}, {"hydrogen_bonds_given_to_the_outer_waters": 0, "hydrogen_bonds_taken_from_them": 1, "ωB97M-V_charge_on_them_e": -0.12, "ωB97M-V_chemical_potential_less_that_with_no_outer_waters_kJ_per_mol": 7.4}, {"hydrogen_bonds_given_to_the_outer_waters": 1, "hydrogen_bonds_taken_from_them": 1, "ωB97M-V_charge_on_them_e": -0.1, "ωB97M-V_chemical_potential_less_that_with_no_outer_waters_kJ_per_mol": 12.0}]}, {"species": "[Pt(NH₃)₂(H₂O)₂]²⁺", "spin": "singlet", "spins_tried": ["singlet"], "coordination_number": 4, "shape": "square planar", "opposite_each_other": ["H₂O and NH₃", "H₂O and NH₃"], "bonds_to_the_centre": [{"donor": "NH₃", "B3LYP-D4_lengths_Å": [2.026, 2.026], "ωB97M-V_bond_orders": [0.52, 0.52]}, {"donor": "H₂O", "B3LYP-D4_lengths_Å": [2.089, 2.09], "ωB97M-V_bond_orders": [0.3, 0.3]}], "ωB97M-V_charges_e": {"Pt": 0.85, "NH₃, on average": 0.36, "H₂O, on average": 0.21}, "most_positive_proton": {"on": "O", "ωB97M-V_charge_e": 0.452, "B3LYP-D4_bond_length_Å": 0.975}, "ωB97M-V_levels_eV": {"highest filled": -9.982, "lowest empty": 0.56}, "ωB97M-V_dipole_D": 0.51, "ωB97M-V_SMD_solvation_energy_kJ_per_mol": -908.4, "CCSD_T1_diagnostic": 0.0137, "B3LYP-D4_zero_point_energy_kJ_per_mol": 343.3, "symmetry_number": 2, "searched": {"relaxations by the learned potential": 352, "constitutions ranked by DFT": 6, "forms that DFT began to relax": 6}, "B3LYP-D4_harmonic_wavenumbers_cm⁻¹": "64 74 80 147 166 174 197 214 220 436 441 535 546 614 629 753 761 821 824 832 848 1319 1324 1572 1575 1579 1585 1591 1592 3420 3422 3521 3522 3522 3524 3705 3706 3772 3773", "B3LYP-D4_atoms_Å": "Pt 0.000 0.000 0.000; N -1.664 1.111 0.320; H -2.104 1.406 -0.560; H -1.462 1.962 0.859; H -2.365 0.578 0.846; N 0.873 1.531 -1.000; H 0.339 1.796 -1.837; H 0.962 2.371 -0.417; H 1.817 1.274 -1.310; O 1.724 -1.129 -0.346; O -0.919 -1.564 1.037; H 2.160 -1.413 0.478; H 1.543 -1.945 -0.847; H -0.392 -1.873 1.797; H -1.069 -2.350 0.481", "its_clusters_with_outer_waters": [{"hydrogen_bonds_given_to_the_outer_waters": 8, "hydrogen_bonds_taken_from_them": 2, "ωB97M-V_charge_on_them_e": 0.45, "B3LYP-D4_bonds_to_the_centre_Å": {"NH₃": [2.03, 2.039], "H₂O": [2.073, 2.088]}, "ωB97M-V_chemical_potential_less_that_with_no_outer_waters_kJ_per_mol": -24.3}], "the_first_cluster's_B3LYP-D4_atoms_Å": "Pt 0.000 0.000 0.000; N -1.819 0.845 0.311; H -2.175 1.334 -0.524; H -1.712 1.534 1.070; H -2.519 0.157 0.606; N 0.537 1.593 -1.154; H -0.267 1.974 -1.677; H 0.915 2.351 -0.576; H 1.265 1.336 -1.833; O 1.918 -0.792 -0.231; O -0.577 -1.598 1.187; H 2.390 -0.684 0.648; H 1.944 -1.760 -0.488; H -0.025 -1.627 2.028; H -0.503 -2.489 0.722; O -2.124 2.334 -2.251; H -2.482 3.234 -2.298; H -2.443 1.897 -3.056; O 1.997 -3.259 -1.202; H 2.771 -3.798 -0.978; H 2.090 -3.023 -2.166; O 0.851 -3.526 5.147; H 0.145 -4.172 4.981; H 1.671 -4.039 5.070; O 2.277 -2.345 -3.722; H 2.469 -1.408 -3.477; H 1.452 -2.314 -4.230; O -1.086 0.476 4.240; H -0.963 1.279 3.669; H -1.163 0.802 5.149; O -0.426 -3.857 -0.132; H 0.461 -3.777 -0.563; H -0.377 -4.652 0.421; O -2.897 -1.204 2.875; H -2.377 -0.591 3.437; H -2.243 -1.485 2.208; O 0.752 -1.378 3.446; H 0.147 -0.712 3.859; H 0.786 -2.155 4.056; O -0.705 2.527 2.498; H 0.271 2.512 2.324; H -0.897 3.415 2.836; O 2.002 2.386 2.124; H 2.336 1.459 2.126; H 2.317 2.764 1.289; O 2.837 -0.276 2.177; H 2.159 -0.722 2.753; H 3.707 -0.525 2.522; O 2.819 0.160 -2.689; H 3.722 0.497 -2.792; H 2.754 -0.143 -1.758"}], "run_times": ["a search by a learned potential (OrbMol-v2, with a cheap continuum), with single points by B3LYP-D4 in C-PCM water in PySCF, 4 runs (3 to 18 atoms): 18 to 136 s each on 8 vCPUs (AMD EPYC, Intel Xeon).", "relaxation of the likeliest forms by B3LYP-D4 in C-PCM water, in PySCF, 4 runs (3 to 15 atoms): 17 to 216 s each on 4 vCPUs (AMD EPYC, Intel Xeon).", "a search by a learned potential (OrbMol-v2, with a cheap continuum), with single points and forces by B3LYP-D4 in C-PCM water in PySCF, 2 runs (17 to 18 atoms): 120 to 148 s each on 8 vCPUs (AMD EPYC).", "vibrations by B3LYP-D4 in C-PCM water, in PySCF, 4 runs (3 to 15 atoms): 5 to 359 s each on 4 vCPUs (AMD EPYC, Intel Xeon).", "def2-TZVPD single points in PySCF, in four functionals in SMD water, and in ωB97M-V also in C-PCM and a vacuum, 5 runs (3 to 15 atoms): 11 to 207 s each on 4 vCPUs (AMD EPYC).", "a search of outer waters by a learned potential (OrbMol-v2, with a cheap continuum), 5 runs (40 to 51 atoms): 514 to 874 s each on 32 vCPUs (AMD EPYC).", "relaxation with outer waters by B3LYP-D4 in C-PCM water, in PySCF, 5 runs (40 to 51 atoms): 252 to 783 s each on 16 vCPUs (AMD EPYC, Intel Xeon).", "vibrations with outer waters by B3LYP-D4 in C-PCM water, in PySCF, 7 runs (40 to 51 atoms): 763 to 1,436 s each on 32 vCPUs (AMD EPYC).", "def2-TZVPD single points in PySCF, in three functionals in SMD water, 2 runs (50 to 51 atoms): 749 to 1,007 s each on 16 vCPUs (AMD EPYC, Intel Xeon).", "def2-TZVPD single points in PySCF, in three functionals in SMD water, 3 runs (40 atoms): 663 to 699 s each on 8 vCPUs (AMD EPYC)."]}